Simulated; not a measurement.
{"formula": "Tl2CuCdBr6", "space_group": "I4/m", "property": "refractive index and optical absorption", "method": {"name": "r²SCAN+rVV10 by independent particles, moved to HSE06's gap, without excitons, local fields, phonons or spin–orbit coupling", "program": "dft", "known_error": "We have no test on magnets, and in our tests on 54 other crystals with direct gaps over 1.2 eV, it missed the refractive index measured below the gap by 3% on average."}, "notes": ["The onsets share the error of HSE06's gap. In our tests on 44 magnetic insulators of 3d metals, HSE06 missed the measured gap, mostly an edge of absorption, by 0.7 eV on average, and was usually too wide.", "The remaining notes are on the crystal's structure and ground state.", "r²SCAN binds monovalent Cu in halides too weakly against divalent Cu and the metal, by 0.3 to 0.5 eV for each Cu atom in our tests against measurement. So it makes the real CuCl, CuBr and CuI unstable, and halides with less Cu too stable.", "Without a U, the gap in r²SCAN+rVV10 of a compound with moments on an open d shell can be several times too narrow.", "r²SCAN+rVV10 can choose the wrong magnetic order, or give one to a crystal that really has none."], "caution": "Some of these results are doubtful; see the notes after them.", "structure": {"cell": {"a": 7.134, "c": 11.377}, "sites": [["Tl", "4d", 0, 0.5, 0.25], ["Cu", "2a", 0, 0, 0], ["Cd", "2b", 0, 0, 0.5], ["Br", "4e", 0, 0, 0.2649], ["Br", "8h", 0.1657, 0.297, 0]], "relaxed_in": "r²SCAN+rVV10", "starting_structure": "a calculated one from the Alexandria database"}, "values": {"refractive_index_at_long_wavelengths": 2.29, "electronic_permittivity": 5.23, "refractive_index_at_589_nm": 2.28, "refractive_index_at_589_nm_by_polarisation": {"across c": 2.27, "along c": 2.33}, "birefringence_at_long_wavelengths": 0.206, "birefringence_at_589_nm": 0.395, "abbe_number": null, "onset_of_direct_absorption_at_1_per_μm_eV": 1.78, "onset_above_band_gap_eV": 0.05, "onset_of_direct_absorption_at_10_per_μm_eV": 1.85, "direct_absorption_at_589_nm_per_μm": 11, "efficiency_of_an_ideal_solar_cell_0.5_μm_thick_by_direct_absorption_percent": 26.4}, "ground_state": {"method": "r²SCAN+rVV10", "program": "dft", "energy_above_hull_meV_per_atom": 47, "magnetic_order": "antiferromagnetic"}, "notes_on_the_results": {"notes": ["Every transition is moved up by 1.04 eV, which makes the least direct gap 1.78 eV, as in HSE06. The band gap in HSE06 is 1.73 eV, and without phonons nothing is absorbed between the two.", "The transition across r²SCAN+rVV10's least direct gap is weak: its Kane energy 2|p|²/m is 0.10 eV, as a mean over polarisations (0.07 across c and 0.15 along c). No transition at that point up to 3.0 eV higher has a mean Kane energy of 1 eV. But absorption is strong just above that gap, so the transition across the least direct gap doesn't describe the edge.", "The polarisations' onsets lie close together: their spread, from where one reaches 1 per μm to where all do, is 0.02 eV.", "Up to 9 eV, the mean ε₂, smoothed by 0.1 eV, has peaks of 2.9 at 2.0 eV, 2.8 at 2.6 eV and 7.7 at 6.7 eV.", "Light of 589 nm lies above the direct gap, so the index there is the real part of a complex one, which we haven't tested and which can change fast with the wavelength. The mean index doesn't rise from 656 nm to 486, where it is 2.68 and 2.34, so it has no Abbe number.", "Sunlight (AM1.5G) offers 21.7 mA/cm² above the band gap of 1.73 eV, of which a film 500 nm thick on a mirror, with no reflection at its front, absorbs 20.1 by direct transitions. With only the radiative loss of a perfect absorber with that gap, a film's efficiency would be 26.4%. That is as uncertain as the absorption near the edge.", "The shift exceeds the gap that it corrects, so the strength of the absorption near the edge is uncertain. Where that absorption is strong, the index is uncertain too, even at long wavelengths. In a magnet one shift for all transitions is crude, and those within an ion's own shell, which colour many such crystals, are missing. If p, d or f levels of Tl form a band edge, spin–orbit coupling mixes them, which can brighten a weak or forbidden transition, though not one that parity forbids.", "The order of its spins splits polarisations that the given structure makes alike, so the spread of the onsets is unsure, and the birefringence may owe something to that order.", "The remaining notes are on the crystal's structure and ground state.", "The crystal's relaxation began in space group P-1 with 10 atoms in the primitive cell, and ended within 0.03 Å of the higher symmetry of space group I4/m."]}, "run_times": {"this_property": ["HSE06 single point with band energies (20 atoms, 18 k-points, bands at 9 k-points, spin-polarised): 35 s on 32 vCPUs (AMD EPYC).", "r²SCAN+rVV10 single point with independent-particle optics (20 atoms, 90 k-points, 209 bands, k·p interpolation between the k-points, spin-polarised): 1.9 min on 16 vCPUs (Intel Xeon).", "r²SCAN+rVV10 single point with independent-particle optics (20 atoms, 90 k-points, 1 k-point for the optics, 32 empty bands, spin-polarised): 32 s on 16 vCPUs (AMD EPYC).", "Together these used 58 vCPU-minutes."]}}